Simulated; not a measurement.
{"material": "amorphous SiO₂/largely crystalline HfO₂ with an oxide layer of Sr, at 3.6×10¹⁴ cations/cm²", "family": "thinner and thicker dipole layers between amorphous silica and largely crystalline hafnia", "design": {"dopant": "Sr", "codopant": null, "share": 50, "cations": 4}, "added_cations_1e14_per_cm2": {"Sr": 3.63}, "method": "Learned potentials made this structure. NEP89 quenched the two films, and PET-MAD relaxed them, and then, with every mass set to 25 u, melted the middle of the stack at 5000 K, held it at 3200 K for 4.5 ps, cooled it to 1400 K in 9 ps and then to 100 K, and relaxed it. r²SCAN at 500 eV (PAW, Γ point, dipole correction) then relaxed it for up to 12 steps, towards 0.12 eV/Å. Atoms tagged 0 stayed where the potentials put them, and those tagged 2 moved as one body. The undoped stacks' and crystalline oxides' values were calculated beforehand in the DFT code, with the same PAW files. A threshold shift is the vacuum step of a blank, which is the same stack with a layer of HfO₂, less this stack's. The blank's layer has as many cations as this one. What HSE06 adds to the blank is taken from a blank with eight. No cell was tested for whether bonds still join the silica to the hafnia.", "check_against_measurements": "At this dose the method failed its check. With La, Al and Y, mean shifts from the blank were 0.165 V off, where predicting no shift gives 0.166, though the three came out in the measured order. From the stack with no layer, which wasn't the check's zero, they were 0.05 V off. The measured values were interpolated or scaled from other doses, and the other elements and quantities are unchecked at this one. Measured with Sr alone, in other stacks: the most negative of five caps of unknown dose (Kirsch et al., Applied Physics Letters, 2008), whose shifts were 0.25 to 0.6 V in size (Sivasubramani et al., VLSI Symposium 2007).", "limits": "There is no silicon channel, gate metal or fixed charge, and the layer was put at the interface by hand. The potentials have no explicit long-range electrostatics. PET-MAD's energies favour large dipoles more than r²SCAN's do, so it probably exaggerates differences between layers. The slab's free faces can set its gap. The melt's height is fixed by an assumed volume for each oxide, which the added thickness mostly repeats.", "note": "This is one small glass. Its step scatters from glass to glass by 0.6 to 1.2 V, depending on the layer, so only the mean of many is a prediction. A state's shares are as the DFT code divides it among the atoms, and another division would give other shares.", "zero_of_the_shifts": "The blank only adds HfO₂ to HfO₂, which should shift nothing, yet its vacuum step lies 0.21 ± 0.05 V from that of the stack with no layer, for an unknown cause. So the zero of these shifts is unsure by about that much, and those from the blank were mostly more negative than the measured ones.", "threshold_shift_of_all_cells_V": {"mean": -0.639, "standard_error": 0.076, "cells": 128, "mean_from_the_stack_with_no_layer": -0.425}, "r2SCAN": {"vacuum_step_hafnia_less_silica_eV": -1.673, "slab_gap_eV": 3.908, "highest_filled_state_shares": {"O": 0.92, "Si": 0.06, "Hf": 0.0, "Sr": 0.02}, "lowest_empty_state_shares": {"O": 0.39, "Si": 0.0, "Hf": 0.61, "Sr": 0.0}, "threshold_shift_V": 0.251, "largest_force_left_eV_per_angstrom": 0.072, "dopants": {"Sr": {"effective_coordination_number": 5.28, "oxygen_bond_angstrom": 2.509, "share_of_its_oxygens_on_Si": 0.62, "share_of_its_oxygens_on_Hf": 0.57}}, "Si_O_Si_bridges": 43, "oxygens_on_one_Si": 11, "O_O_bonds": 0}, "HSE06_on_that_structure": {"vacuum_step_hafnia_less_silica_eV": -1.766, "slab_gap_eV": 5.024}, "structure_from_the_learned_potentials": {"cell_angstrom": [10.5, 10.5, 28.0], "elements": "O Si Si Si O O O Si O O O O O O O Si O O Si Si O O Si O O Si O O Si O Si O Si O Si O O O Si O O O O O Si Si O O O Si O O O O Si O O Si O O O O O Si O Si O Si Si Si O O O O Hf O O O Hf Hf O Hf O Hf Hf O O Hf O O O O Hf O O O O Hf Hf O O O Hf O O Hf O O O O Hf O Hf Hf O O Hf Hf Hf O O O O O O O O O Hf O O Hf Hf Hf Hf O O O O Hf O O O O O O Sr Sr Sr O O Sr", "tags": "00010101100101010011101101110001011110000001000010010101011110101100010112121211111222221212111212222222112122211212121121221211112122121122211111111111", "positions_angstrom": [[7.743, 0.365, 5.62], [9.655, 6.299, 8.239], [7.18, 1.645, 6.495], [6.718, 7.109, 11.833], [1.966, 5.513, 5.822], [2.863, 4.068, 9.801], [10.245, 7.582, 7.454], [2.849, 9.713, 10.286], [1.864, 0.111, 11.229], [6.762, 8.245, 5.426], [7.498, 1.3, 8.073], [9.451, 2.913, 8.963], [8.402, 5.485, 7.588], [4.314, 10.349, 10.576], [0.429, 5.288, 8.161], [0.621, 1.043, 11.642], [3.124, 0.401, 6.847], [3.268, 7.054, 7.585], [9.19, 8.888, 15.717], [3.538, 5.196, 10.776], [6.802, 5.664, 11.035], [9.973, 4.476, 5.869], [6.069, 4.89, 12.403], [1.831, 7.632, 15.319], [5.882, 6.712, 7.413], [1.94, 7.551, 11.83], [5.732, 8.237, 11.31], [7.029, 10.141, 10.203], [1.796, 0.036, 7.717], [5.55, 1.588, 6.296], [4.544, 6.226, 8.171], [6.208, 0.03, 12.593], [3.195, 3.532, 8.263], [8.253, 7.728, 11.887], [9.563, 6.84, 11.326], [9.675, 5.524, 12.185], [0.379, 7.754, 11.392], [1.057, 1.199, 8.611], [6.973, 10.341, 8.622], [4.412, 6.795, 5.286], [4.245, 4.676, 7.789], [9.366, 8.758, 5.435], [4.045, 2.17, 8.372], [4.572, 4.53, 11.863], [7.913, 9.271, 6.015], [8.308, 4.665, 6.191], [7.144, 5.593, 5.388], [2.264, 9.379, 8.762], [2.423, 5.989, 11.718], [2.872, 6.86, 6.007], [5.365, 10.351, 8.264], [4.41, 6.201, 9.794], [7.734, 9.245, 7.664], [2.94, 8.21, 10.793], [6.051, 6.814, 5.801], [9.228, 6.565, 9.76], [7.751, 3.126, 6.165], [5.716, 9.887, 11.258], [9.855, 0.642, 10.592], [1.503, 10.376, 15.257], [10.162, 8.743, 14.318], [1.903, 3.441, 7.251], [6.154, 6.373, 13.202], [0.908, 4.65, 6.728], [2.033, 8.56, 13.099], [1.302, 8.902, 14.503], [0.64, 10.018, 6.746], [0.274, 8.526, 6.254], [4.538, 0.976, 7.414], [10.46, 1.895, 9.549], [1.712, 7.989, 5.617], [0.739, 2.516, 10.939], [0.527, 5.719, 16.921], [2.179, 5.604, 20.892], [9.979, 2.09, 18.57], [10.152, 2.108, 20.686], [0.049, 0.964, 13.14], [2.18, 9.104, 20.895], [4.612, 2.088, 18.514], [4.716, 5.432, 18.602], [8.662, 7.139, 18.78], [9.932, 5.443, 18.56], [8.272, 7.545, 15.45], [3.645, 9.103, 22.292], [6.31, 0.36, 21.191], [7.425, 2.111, 20.893], [4.897, 5.609, 20.708], [6.31, 7.358, 21.191], [0.703, 1.747, 16.959], [4.94, 0.357, 22.665], [3.28, 6.136, 17.484], [7.755, 3.86, 22.709], [9.658, 9.041, 18.707], [6.098, 3.809, 19.08], [0.733, 3.811, 18.984], [7.422, 9.109, 20.896], [6.085, 2.144, 17.042], [3.645, 2.102, 22.293], [8.902, 2.108, 22.273], [10.194, 7.358, 22.64], [7.754, 0.361, 22.708], [10.15, 5.607, 20.686], [3.644, 5.603, 22.29], [4.897, 9.108, 20.709], [10.476, 8.833, 16.857], [2.173, 0.318, 17.373], [2.497, 7.352, 22.709], [8.489, 5.352, 16.932], [2.497, 3.853, 22.708], [4.94, 7.354, 22.666], [1.065, 0.353, 21.174], [8.665, 2.22, 16.736], [1.759, 7.32, 17.233], [1.065, 3.853, 21.171], [3.545, 0.409, 18.956], [2.497, 0.353, 22.714], [7.318, 3.738, 17.443], [8.902, 5.607, 22.273], [10.286, 1.509, 15.174], [3.599, 3.791, 18.631], [10.195, 3.855, 22.641], [0.721, 7.413, 19.044], [10.192, 0.358, 22.641], [4.94, 3.857, 22.667], [5.8, 7.413, 18.832], [4.898, 2.11, 20.71], [8.749, 0.438, 18.696], [8.106, 9.014, 17.308], [4.784, 9.299, 18.52], [2.989, 8.933, 17.568], [2.18, 2.102, 20.895], [7.344, 7.043, 17.238], [1.064, 7.354, 21.171], [8.901, 9.107, 22.273], [7.276, 0.441, 17.206], [7.424, 5.608, 20.894], [3.369, 1.785, 16.882], [6.023, 5.407, 17.046], [7.755, 7.358, 22.708], [6.31, 3.859, 21.192], [10.15, 9.108, 20.686], [6.122, 0.383, 19.041], [0.786, 0.244, 18.99], [8.723, 3.731, 18.873], [7.057, 3.798, 12.937], [5.72, 9.665, 16.847], [2.091, 3.869, 16.677], [8.487, 10.103, 12.572], [9.446, 5.401, 14.57], [0.14, 3.314, 14.818], [8.669, 10.464, 15.399], [8.548, 3.833, 10.923]]}, "structure_after_r2SCAN": {"cell_angstrom": [10.5, 10.5, 28.0], "elements": "O Si Si Si O O O Si O O O O O O O Si O O Si Si O O Si O O Si O O Si O Si O Si O Si O O O Si O O O O O Si Si O O O Si O O O O Si O O Si O O O O O Si O Si O Si Si Si O O O O Hf O O O Hf Hf O Hf O Hf Hf O O Hf O O O O Hf O O O O Hf Hf O O O Hf O O Hf O O O O Hf O Hf Hf O O Hf Hf Hf O O O O O O O O O Hf O O Hf Hf Hf Hf O O O O Hf O O O O O O Sr Sr Sr O O Sr", "tags": "00010101100101010011101101110001011110000001000010010101011110101100010112121211111222221212111212222222112122211212121121221211112122121122211111111111", "positions_angstrom": [[7.743, 0.365, 5.62], [9.655, 6.299, 8.239], [7.18, 1.645, 6.495], [6.716, 6.817, 11.767], [1.966, 5.513, 5.822], [2.779, 3.987, 9.771], [10.245, 7.582, 7.454], [2.882, 9.524, 10.281], [1.942, -0.149, 11.315], [6.762, 8.245, 5.426], [7.498, 1.3, 8.073], [9.488, 2.811, 9.203], [8.402, 5.485, 7.588], [4.369, 10.068, 10.618], [0.429, 5.288, 8.161], [0.675, 0.738, 11.722], [3.124, 0.401, 6.847], [3.268, 7.054, 7.585], [9.523, 8.094, 15.756], [3.52, 5.056, 10.737], [6.821, 5.339, 11.036], [9.973, 4.476, 5.869], [5.964, 4.646, 12.388], [2.103, 6.831, 15.252], [5.882, 6.712, 7.413], [1.964, 7.323, 11.796], [5.882, 7.974, 11.062], [7.051, 10.106, 10.2], [1.796, 0.036, 7.717], [5.55, 1.588, 6.296], [4.544, 6.226, 8.171], [6.294, -0.437, 12.65], [3.195, 3.532, 8.263], [8.258, 7.368, 11.987], [9.593, 6.556, 11.381], [9.75, 5.199, 12.176], [0.363, 7.544, 11.578], [1.057, 1.199, 8.611], [6.973, 10.341, 8.622], [4.412, 6.795, 5.286], [4.245, 4.676, 7.789], [9.366, 8.758, 5.435], [4.045, 2.17, 8.372], [4.496, 4.296, 11.792], [7.913, 9.271, 6.015], [8.308, 4.665, 6.191], [7.144, 5.593, 5.388], [2.264, 9.379, 8.762], [2.396, 5.767, 11.699], [2.872, 6.86, 6.007], [5.365, 10.351, 8.264], [4.403, 6.093, 9.799], [7.734, 9.245, 7.664], [2.833, 7.977, 10.649], [6.051, 6.814, 5.801], [9.28, 6.528, 9.784], [7.751, 3.126, 6.165], [5.804, 9.612, 11.233], [9.929, 0.428, 10.638], [1.806, 9.641, 15.354], [10.481, 8.004, 14.358], [1.903, 3.441, 7.251], [5.984, 6.169, 13.093], [0.908, 4.65, 6.728], [2.327, 8.152, 13.129], [1.606, 8.212, 14.562], [0.64, 10.018, 6.746], [0.274, 8.526, 6.254], [4.538, 0.976, 7.414], [10.522, 1.774, 9.692], [1.712, 7.989, 5.617], [0.829, 2.254, 11.126], [0.994, 4.88, 16.93], [2.589, 4.714, 20.908], [10.384, 1.254, 18.615], [10.562, 1.219, 20.701], [0.121, 0.488, 13.214], [2.59, 8.215, 20.911], [5.04, 1.221, 18.542], [5.14, 4.574, 18.619], [9.086, 6.273, 18.801], [10.37, 4.598, 18.564], [8.662, 6.715, 15.472], [4.056, 8.213, 22.308], [6.72, -0.53, 21.206], [7.835, 1.221, 20.909], [5.307, 4.719, 20.724], [6.72, 6.468, 21.207], [1.136, 0.982, 17.04], [5.35, -0.533, 22.681], [3.7, 5.323, 17.516], [8.166, 2.97, 22.725], [10.052, 8.199, 18.729], [6.527, 2.949, 19.089], [1.15, 2.961, 19.015], [7.832, 8.22, 20.911], [6.523, 1.29, 17.076], [4.055, 1.213, 22.308], [9.312, 1.218, 22.289], [10.605, 6.469, 22.656], [8.164, -0.529, 22.724], [10.561, 4.718, 20.701], [4.054, 4.713, 22.306], [5.307, 8.219, 20.725], [10.84, 7.977, 16.874], [2.575, -0.497, 17.409], [2.907, 6.463, 22.724], [8.95, 4.514, 16.925], [2.908, 2.964, 22.724], [5.351, 6.465, 22.681], [1.476, -0.536, 21.189], [9.098, 1.428, 16.692], [2.177, 6.504, 17.213], [1.476, 2.963, 21.186], [3.95, -0.458, 18.986], [2.907, -0.537, 22.729], [7.746, 2.91, 17.433], [9.312, 4.717, 22.289], [10.628, 0.874, 15.289], [4.032, 2.933, 18.66], [10.606, 2.965, 22.657], [1.159, 6.544, 19.035], [10.603, -0.532, 22.657], [5.351, 2.967, 22.682], [6.216, 6.54, 18.855], [5.308, 1.22, 20.725], [9.151, -0.393, 18.659], [8.488, 8.148, 17.354], [5.176, 8.422, 18.529], [3.392, 8.108, 17.526], [2.59, 1.212, 20.91], [7.771, 6.167, 17.25], [1.475, 6.464, 21.186], [9.311, 8.218, 22.289], [7.643, -0.428, 17.2], [7.834, 4.719, 20.909], [3.806, 0.934, 16.918], [6.444, 4.541, 17.058], [8.166, 6.468, 22.723], [6.72, 2.969, 21.207], [10.561, 8.218, 20.701], [6.521, -0.516, 19.06], [1.179, -0.635, 19.011], [9.136, 2.886, 18.875], [6.82, 3.486, 12.982], [6.103, 8.797, 16.857], [2.571, 3.03, 16.7], [8.582, 9.672, 12.679], [10.352, 4.977, 14.611], [0.619, 2.646, 14.94], [8.963, 9.651, 15.459], [8.463, 3.455, 11.171]]}, "run_times": ["melt and quench of 2 cells with the learned potential PET-MAD, 64 runs (152 atoms): 2,214 to 6,472 s each on 4 vCPUs (AMD EPYC, Intel Xeon).", "r²SCAN relaxation, 128 runs (152 atoms): 79 to 532 s each on 16 vCPUs (AMD EPYC, Intel Xeon).", "HSE06 single point, 4 runs (152 atoms): 392 to 471 s each on 16 vCPUs (AMD EPYC)."]}